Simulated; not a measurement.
{"material": "amorphous SiO₂/largely crystalline HfO₂ with an oxide layer of 75% V and 25% Mg", "family": "dipole layers between amorphous silica and largely crystalline hafnia", "design": {"dopant": "Mg", "codopant": "V", "share": 75}, "added_cations_1e14_per_cm2": {"Mg": 1.81, "V": 5.44}, "method": "Learned potentials made this structure. NEP89 quenched the two films, and PET-MAD relaxed them, and then, with every mass set to 25 u, melted the middle of the stack at 5000 K, held it at 3200 K for 4.5 ps, cooled it to 1400 K in 9 ps and then to 100 K, and relaxed it. r²SCAN at 500 eV (PAW, Γ point, dipole correction) then relaxed it for up to 12 steps, towards 0.12 eV/Å. Atoms tagged 0 stayed where the potentials put them, and those tagged 2 moved as one body. The undoped stacks' and crystalline oxides' values were calculated beforehand in the DFT code, with the same PAW files. A threshold shift is the vacuum step of a blank, which is the same stack with a layer of HfO₂, less this stack's.", "check_against_measurements": "This method missed its check: for six elements, differences between mean shifts were 0.32 V off, where 0.25 was allowed and predicting no change gives 0.44. That supports a large change's direction, and not its size. The other quantities are unchecked. No measured shift was compared for V.", "limits": "There is no silicon channel, gate metal or fixed charge, and the layer was put at the interface by hand. The potentials have no explicit long-range electrostatics. PET-MAD's energies favour large dipoles more than r²SCAN's do, so it probably exaggerates differences between layers. The slab's free faces can set its gap. The melt's height is fixed by an assumed volume for each oxide, which the added thickness mostly repeats.", "note": "This is one small glass. Its step scatters from glass to glass by 0.6 to 1.2 V, depending on the layer, so only the mean of many is a prediction. A state's shares are as the DFT code divides it among the atoms, and another division would give other shares.", "zero_of_the_shifts": "The blank only adds HfO₂ to HfO₂, which should shift nothing, yet its vacuum step lies 0.26 ± 0.05 V from that of the stack with no layer, for an unknown cause. So the zero of these shifts is unsure by about that much, and those from the blank were mostly more negative than the measured ones. This layer's mean shift is negative from the blank and positive from the stack with no layer, so the calculation doesn't show which way it moves a threshold.", "threshold_shift_of_all_cells_V": {"mean": -0.154, "standard_error": 0.07, "cells": 122, "mean_from_the_stack_with_no_layer": 0.121}, "r2SCAN": {"vacuum_step_hafnia_less_silica_eV": -0.388, "slab_gap_eV": 1.661, "highest_filled_state_shares": {"O": 0.96, "Si": 0.0, "Hf": 0.04, "V": 0.0, "Mg": 0.0}, "lowest_empty_state_shares": {"O": 0.29, "Si": 0.01, "Hf": 0.02, "V": 0.69, "Mg": 0.0}, "threshold_shift_V": -1.315, "largest_force_left_eV_per_angstrom": 0.136, "dopants": {"Mg": {"effective_coordination_number": 4.61, "oxygen_bond_angstrom": 2.05, "share_of_its_oxygens_on_Si": 0.4, "share_of_its_oxygens_on_Hf": 0.7}, "V": {"effective_coordination_number": 3.94, "oxygen_bond_angstrom": 1.723, "share_of_its_oxygens_on_Si": 0.25, "share_of_its_oxygens_on_Hf": 0.54}}, "Si_O_Si_bridges": 43, "oxygens_on_one_Si": 10, "O_O_bonds": 0}, "structure_from_the_learned_potentials": {"cell_angstrom": [10.5, 10.5, 29.0], "elements": "O O O O O Si Si Si Si O Si Si O O O O O O O O Si Si O O Si Si O O O O Si O O Si Si O O Si O O Si Si Si Si O Si O O O O O O Si Si O O O Si O O O O O Si O O O O O Si O O Hf O Hf Hf Hf Hf O O O O O O O O O O O Hf O O O O O O O O O O O O O O Hf Hf Hf O O O O O Hf Hf Hf O O O O O Hf Hf Hf Hf Hf Hf O Hf O Hf Hf O O O O O Hf Hf O O Hf O O O O V V Mg O V O O O V V O Mg O O O O O O O O V O O O", "tags": "0110100111100100111001010110001111000011111110111000011100000000001110012211112111212112212221211212122112122121212112121221222211221111212221121111111111111111111111111", "positions_angstrom": [[1.5, 6.109, 8.411], [9.926, 9.147, 11.687], [6.607, 8.383, 12.653], [9.453, 1.032, 5.084], [6.033, 0.33, 13.522], [4.208, 8.184, 6.089], [9.647, 2.476, 5.879], [5.089, 5.47, 10.431], [0.536, 8.0, 11.434], [4.255, 9.568, 10.746], [7.937, 4.767, 9.295], [3.072, 6.487, 8.277], [7.533, 4.379, 7.78], [9.378, 5.351, 11.973], [8.498, 3.562, 5.465], [2.8, 2.696, 7.403], [1.997, 1.526, 9.544], [0.504, 3.428, 10.908], [4.016, 8.083, 12.928], [9.347, 2.106, 7.442], [7.524, 4.675, 6.194], [9.529, 3.808, 11.549], [7.769, 8.031, 7.522], [2.867, 2.375, 11.733], [6.704, 9.218, 7.552], [10.492, 6.599, 8.703], [5.252, 6.022, 11.969], [3.265, 4.152, 5.319], [8.193, 6.123, 5.809], [9.105, 8.671, 5.282], [1.462, 2.108, 10.958], [0.865, 9.348, 14.679], [9.225, 0.442, 9.616], [4.494, 2.566, 11.593], [9.963, 10.041, 5.595], [0.976, 9.902, 5.076], [5.645, 8.907, 6.367], [2.952, 1.328, 8.267], [5.327, 1.344, 10.85], [0.453, 0.974, 11.563], [5.423, 7.305, 12.971], [3.309, 9.163, 11.958], [9.614, 0.137, 11.177], [8.954, 3.294, 14.485], [9.33, 5.562, 9.083], [2.338, 2.895, 5.846], [8.25, 0.352, 12.097], [3.909, 6.376, 9.729], [6.588, 5.556, 9.799], [3.351, 7.867, 7.442], [0.69, 3.065, 5.714], [9.98, 10.101, 7.217], [4.397, 5.188, 5.957], [5.121, 0.044, 9.823], [6.073, 9.423, 9.089], [2.019, 4.454, 17.047], [5.934, 4.643, 5.754], [2.359, 10.478, 5.691], [3.961, 5.355, 7.525], [3.424, 9.337, 5.269], [2.252, 0.192, 7.323], [2.692, 1.472, 5.096], [4.458, 0.77, 8.531], [8.807, 7.499, 6.416], [10.143, 7.243, 7.279], [4.354, 6.725, 5.342], [0.108, 7.563, 9.951], [8.36, 3.601, 10.382], [4.683, 3.908, 10.665], [9.003, 0.622, 7.999], [7.481, 0.161, 7.569], [1.994, 8.649, 11.24], [3.909, 5.061, 23.496], [5.059, 3.31, 23.92], [9.494, 6.597, 17.854], [5.776, 1.851, 14.95], [1.506, 8.279, 16.398], [6.14, 6.273, 16.311], [10.309, 3.32, 23.924], [8.645, 7.53, 19.288], [3.995, 0.79, 18.668], [2.732, 4.558, 14.454], [2.617, 3.318, 23.871], [7.623, 2.44, 14.854], [5.38, 5.061, 22.106], [1.582, 3.397, 20.142], [1.313, 6.87, 20.263], [5.378, 8.563, 22.104], [10.306, 10.319, 23.919], [4.531, 9.73, 17.392], [7.864, 10.317, 23.87], [7.906, 8.567, 21.912], [5.38, 1.564, 22.101], [1.024, 6.774, 17.688], [2.614, 10.314, 23.867], [3.499, 6.227, 19.337], [10.126, 4.683, 18.402], [2.658, 1.57, 21.912], [5.681, 0.322, 16.154], [2.656, 8.568, 21.907], [4.167, 2.416, 16.275], [5.056, 10.313, 23.917], [5.054, 6.811, 23.919], [6.368, 2.393, 17.827], [6.952, 8.495, 19.654], [1.244, 10.319, 22.394], [2.458, 1.484, 19.62], [7.907, 5.065, 21.914], [10.305, 6.816, 23.92], [9.287, 0.735, 16.872], [7.862, 6.82, 23.87], [2.967, 10.421, 12.922], [6.498, 3.314, 22.394], [7.176, 1.762, 19.702], [1.248, 3.32, 22.396], [5.832, 5.117, 18.006], [6.234, 6.713, 20.295], [7.909, 1.569, 21.913], [6.754, 10.401, 20.278], [7.866, 3.317, 23.871], [1.681, 5.194, 19.147], [3.907, 8.562, 23.493], [9.157, 8.566, 23.498], [5.097, 5.129, 19.879], [6.494, 6.813, 22.395], [9.16, 5.066, 23.499], [2.613, 6.818, 23.863], [3.912, 1.563, 23.495], [2.534, 8.964, 17.945], [10.078, 2.737, 17.702], [6.495, 10.315, 22.394], [0.128, 8.568, 22.108], [1.338, 1.88, 17.902], [4.004, 3.583, 18.772], [1.72, 1.485, 14.8], [8.065, 9.748, 14.835], [9.161, 1.568, 23.499], [2.855, 8.3, 19.812], [0.13, 1.572, 22.108], [2.658, 5.063, 21.91], [1.243, 6.817, 22.391], [1.768, 10.218, 20.225], [8.954, 2.08, 19.156], [0.128, 5.067, 22.106], [9.363, 2.913, 12.923], [8.624, 9.776, 16.603], [7.352, 9.879, 13.267], [2.247, 2.621, 16.261], [5.396, 7.951, 16.887], [9.725, 6.186, 13.569], [3.128, 9.774, 15.738], [8.776, 7.425, 13.731], [10.016, 3.066, 15.714], [1.967, 5.494, 15.606], [2.148, 10.435, 14.479], [5.012, 2.859, 13.134], [4.681, 4.672, 13.942], [5.56, 4.25, 15.733], [0.649, 6.96, 12.64], [8.024, 6.441, 16.594], [6.298, 3.422, 20.32], [7.486, 9.495, 17.837], [2.907, 6.899, 15.775], [8.736, 4.895, 14.424], [5.586, 6.47, 14.335], [5.093, 3.416, 17.418], [4.792, 8.778, 19.31], [9.901, 8.58, 16.851], [0.433, 6.165, 15.136]]}, "structure_after_r2SCAN": {"cell_angstrom": [10.5, 10.5, 29.0], "elements": "O O O O O Si Si Si Si O Si Si O O O O O O O O Si Si O O Si Si O O O O Si O O Si Si O O Si O O Si Si Si Si O Si O O O O O O Si Si O O O Si O O O O O Si O O O O O Si O O Hf O Hf Hf Hf Hf O O O O O O O O O O O Hf O O O O O O O O O O O O O O Hf Hf Hf O O O O O Hf Hf Hf O O O O O Hf Hf Hf Hf Hf Hf O Hf O Hf Hf O O O O O Hf Hf O O Hf O O O O V V Mg O V O O O V V O Mg O O O O O O O O V O O O", "tags": "0110100111100100111001010110001111000011111110111000011100000000001110012211112111212112212221211212122112122121212112121221222211221111212221121111111111111111111111111", "positions_angstrom": [[1.5, 6.109, 8.411], [9.85, 9.254, 11.614], [6.378, 8.646, 12.543], [9.453, 1.032, 5.084], [5.98, 0.644, 13.456], [4.208, 8.184, 6.089], [9.647, 2.476, 5.879], [5.134, 5.525, 10.409], [0.411, 8.086, 11.308], [4.195, 9.528, 10.595], [7.948, 4.768, 9.282], [3.072, 6.487, 8.277], [7.533, 4.379, 7.78], [9.369, 5.433, 11.821], [8.498, 3.562, 5.465], [2.8, 2.696, 7.403], [1.991, 1.511, 9.54], [0.487, 3.491, 10.811], [3.784, 8.07, 12.718], [9.347, 2.106, 7.442], [7.524, 4.675, 6.194], [9.525, 3.874, 11.473], [7.769, 8.031, 7.522], [2.849, 2.527, 11.657], [6.704, 9.218, 7.552], [10.477, 6.564, 8.68], [5.269, 6.105, 11.955], [3.265, 4.152, 5.319], [8.193, 6.123, 5.809], [9.105, 8.671, 5.282], [1.448, 2.178, 10.912], [0.643, 9.634, 14.379], [9.223, 0.519, 9.598], [4.483, 2.642, 11.544], [9.963, 10.041, 5.595], [0.976, 9.902, 5.076], [5.645, 8.907, 6.367], [2.952, 1.328, 8.267], [5.264, 1.348, 10.857], [0.422, 1.075, 11.557], [5.28, 7.491, 12.857], [3.154, 9.174, 11.73], [9.573, 0.256, 11.16], [8.951, 3.468, 14.396], [9.4, 5.43, 9.004], [2.338, 2.895, 5.846], [8.199, 0.534, 12.026], [3.929, 6.403, 9.715], [6.639, 5.629, 9.789], [3.351, 7.867, 7.442], [0.69, 3.065, 5.714], [9.98, 10.101, 7.217], [4.397, 5.188, 5.957], [5.119, 0.051, 9.807], [6.1, 9.437, 9.093], [1.862, 4.747, 16.849], [5.934, 4.643, 5.754], [2.359, 10.478, 5.691], [3.961, 5.355, 7.525], [3.424, 9.337, 5.269], [2.252, 0.192, 7.323], [2.692, 1.472, 5.096], [4.458, 0.77, 8.531], [8.807, 7.499, 6.416], [10.143, 7.243, 7.279], [4.354, 6.725, 5.342], [-0.119, 7.562, 9.896], [8.317, 3.594, 10.368], [4.752, 3.956, 10.594], [9.003, 0.622, 7.999], [7.481, 0.161, 7.569], [1.86, 8.693, 10.952], [3.521, 5.332, 23.135], [4.671, 3.581, 23.56], [9.337, 6.911, 17.644], [5.717, 2.194, 14.937], [1.273, 8.561, 16.078], [6.038, 6.553, 16.206], [9.921, 3.591, 23.564], [8.244, 7.845, 18.887], [3.802, 1.128, 18.364], [2.552, 4.827, 14.307], [2.229, 3.589, 23.511], [7.642, 2.627, 14.848], [4.992, 5.332, 21.746], [1.128, 3.586, 19.782], [0.865, 7.131, 19.907], [4.991, 8.834, 21.744], [9.918, 10.59, 23.559], [4.167, 10.079, 17.193], [7.476, 10.588, 23.509], [7.518, 8.838, 21.552], [4.992, 1.836, 21.741], [0.915, 7.056, 17.411], [2.227, 10.586, 23.506], [3.184, 6.545, 19.133], [9.943, 5.009, 18.169], [2.271, 1.841, 21.552], [5.398, 0.57, 15.971], [2.269, 8.84, 21.547], [3.836, 2.751, 15.994], [4.668, 10.585, 23.556], [4.666, 7.083, 23.559], [6.025, 2.672, 17.46], [6.485, 8.741, 19.071], [0.857, 10.591, 22.034], [2.214, 1.782, 19.318], [7.52, 5.337, 21.554], [9.917, 7.087, 23.56], [9.463, 1.077, 16.524], [7.475, 7.091, 23.51], [2.842, 10.484, 12.62], [6.11, 3.585, 22.034], [6.878, 1.967, 19.363], [0.86, 3.591, 22.036], [5.407, 5.388, 17.717], [5.875, 7.006, 19.926], [7.521, 1.84, 21.553], [6.323, 10.624, 19.882], [7.478, 3.588, 23.511], [1.448, 5.448, 18.92], [3.519, 8.834, 23.132], [8.77, 8.838, 23.137], [4.758, 5.406, 19.619], [6.106, 7.084, 22.035], [8.773, 5.337, 23.138], [2.225, 7.09, 23.502], [3.524, 1.834, 23.135], [2.159, 9.412, 17.607], [9.984, 3.038, 17.586], [6.108, 10.586, 22.034], [-0.259, 8.84, 21.747], [1.229, 2.134, 17.569], [3.623, 3.855, 18.595], [1.623, 1.736, 14.358], [7.931, 9.958, 14.7], [8.773, 1.84, 23.138], [2.374, 8.6, 19.466], [-0.257, 1.843, 21.748], [2.27, 5.334, 21.55], [0.855, 7.088, 22.031], [1.425, 10.536, 19.865], [8.658, 2.334, 18.803], [-0.259, 5.339, 21.745], [9.384, 3.026, 12.869], [8.629, 10.19, 16.4], [7.205, 10.116, 13.164], [1.861, 2.978, 15.803], [5.678, 8.315, 17.12], [9.596, 6.34, 13.402], [2.945, 9.995, 15.4], [8.586, 7.545, 13.453], [10.114, 3.385, 15.553], [1.819, 5.816, 15.455], [1.977, 10.658, 14.137], [4.957, 3.033, 13.071], [4.528, 4.892, 13.794], [5.446, 4.447, 15.505], [0.576, 7.094, 12.544], [7.915, 6.459, 16.387], [5.966, 3.646, 19.95], [7.53, 10.225, 17.635], [2.797, 7.204, 15.594], [8.652, 5.052, 14.25], [5.402, 6.805, 14.302], [4.703, 3.681, 17.181], [4.272, 9.085, 19.044], [9.731, 8.823, 16.642], [0.269, 6.477, 14.985]]}, "run_times": ["melt and quench of 2 cells with the learned potential PET-MAD, 64 runs (169 atoms): 4,422 to 5,879 s each on 4 vCPUs (AMD EPYC).", "r²SCAN relaxation, 128 runs (169 atoms): 109 to 1,428 s each on 16 vCPUs (AMD EPYC, Intel Xeon).", "HSE06 single point, 4 runs (169 atoms): 686 to 1,022 s each on 16 vCPUs (AMD EPYC)."]}